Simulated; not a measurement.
{"material": "amorphous Ti₀.₈Ga₀.₂O₁.₉ on GaN", "family": "amorphous insulators on GaN and silicon carbide", "design": {"channel": "GaN", "host": "Ti", "guest": "Ga", "share": 0.2, "nitrogen": 0}, "what": "one cell of amorphous Ti₀.₈Ga₀.₂O₁.₉", "formula": "Ga8Ti32O76", "method": "Quenched from the melt with the learned potential PET-MAD, which also gave the vibrations, and relaxed with its cell in r²SCAN (our DFT code). The gap with vibrations is from one snapshot, so its difference from the gap at rest is noisy. A gap is at Γ. It passes over one filled level for every 20 anions, and up to as many empty ones that are spread over fewer than ten atoms. The number of empty levels that are passed over is 2 in r²SCAN, 1 in HSE06, and in dielectric-dependent PBE0 1 at rest and 4 in the snapshot. So those four gaps may not all end on the same level. With 1 empty level passed over in each, and the same filled ones, the gaps would be 3.47, 4.69, 5.46 and 4.85 eV. Our DFT code is version 0.2.0, and VASP is version 6.6.1, in our patched build r10. PET-MAD gives forces in two ways, as the gradient of its energy and by a quicker direct prediction, which needn't agree with it. This cell was quenched with the gradient, and the glasses in the method's own check against measurements with the direct forces. The optical permittivity is from r²SCAN in VASP.", "check_against_measurements": {"summary": "Barriers for holes were compared with 18 photoemission values from three groups, mostly of simple oxides on GaN. A change of insulator within one group's values was 0.63 eV off, against 1.03 eV for predicting no change, but among the metal oxides alone it was hardly better than predicting no change. Barriers for electrons failed the same check (1.6 eV off, no better than no change), and oxynitrides, the interface's own dipole and the other properties are unchecked.", "properties": {"barrier for holes": {"bar": "missed, with an error in a change of 0.63 eV, where 0.5 was allowed and predicting no change gives 1.03", "least_change_taken_as_resolved": "0.65 eV"}}, "failed": {"barrier for electrons": "an error in a change of 1.63 eV, against a bar of 0.50 and 1.60 for predicting no change"}}, "known_limit": "Against 12 measured cases on GaN and SiC, ten of this method's conduction edges were within about 0.8 eV, as often high as low. MgO's was about 3 eV too low, and that of an oxide of Al and Ti 1.5 eV too high. So a change in the barrier for electrons between insulators was no better than predicting none.", "caveats": ["By our own rule, a cell is partly crystallised if its cations' strongest Bragg peak is over half a perfect crystal's. Glassy ones have 0.15 to 0.4 of it, and some lie between.", "The hybrid's gaps of these glasses can miss those of real films by about 2 eV either way. Silica's is 9.9 eV against a measured 8.9 (Afanas'ev and Stesmans, 2000), and MgO's barriers on GaN are 2.3 eV for holes and 0.1 for electrons, against a measured 1.2 and 2.8 (Supardan and colleagues, 2019)."], "quench_ps": 15.6, "partly_crystallised": false, "density_g_cm3": 3.332, "optical_permittivity_zz": 4.008, "gap_ev": {"r2scan": 3.56, "hse06": 4.694, "dielectric_dependent_pbe0": 5.46, "dielectric_dependent_pbe0_with_vibrations": 5.191}, "cations": {"Ga": {"anions_around": 4.25, "median_bond_angstrom": 1.862}, "Ti": {"anions_around": 5.062, "median_bond_angstrom": 1.907}}, "largest_force_left_ev_angstrom": 0.046, "structure_from_learned_potential": {"lattice_angstrom": [[11.781, 0.0, 0.0], [0.0, 11.781, 0.0], [0.0, 0.0, 11.781]], "sites_fractional": [["O", 0.7327, 0.0609, 0.7494], ["Ga", 0.5555, 0.8828, 0.693], ["O", 0.3352, 0.3805, 0.9128], ["O", 0.2529, 0.9881, 0.6185], ["Ti", 0.8732, 0.0339, 0.8491], ["O", 0.7346, 0.0571, 0.1963], ["Ti", 0.5749, 0.8315, 0.4544], ["O", 0.8695, 0.7753, 0.0847], ["Ti", 0.7226, 0.7034, 0.8522], ["O", 0.4194, 0.1458, 0.6328], ["O", 0.9893, 0.7982, 0.5202], ["Ti", 0.9447, 0.3443, 0.8681], ["O", 0.6993, 0.1679, 0.4113], ["Ti", 0.2134, 0.8082, 0.0019], ["O", 0.0838, 0.3373, 0.932], ["O", 0.4848, 0.3221, 0.4776], ["Ti", 0.2601, 0.1325, 0.6483], ["Ti", 0.4806, 0.2822, 0.6213], ["O", 0.0787, 0.3309, 0.1479], ["Ti", 0.7732, 0.5301, 0.3295], ["O", 0.3139, 0.3447, 0.6369], ["O", 0.2311, 0.9186, 0.8763], ["O", 0.3511, 0.7482, 0.9591], ["O", 0.6946, 0.4081, 0.4048], ["O", 0.7793, 0.3696, 0.8037], ["Ti", 0.9525, 0.7924, 0.7056], ["O", 0.224, 0.1351, 0.7926], ["O", 0.0896, 0.5298, 0.3031], ["Ti", 0.8366, 0.7551, 0.4897], ["O", 0.712, 0.5971, 0.2127], ["O", 0.0912, 0.4634, 0.5414], ["Ti", 0.7216, 0.2185, 0.772], ["O", 0.6097, 0.7118, 0.98], ["O", 0.0272, 0.6413, 0.6549], ["O", 0.6345, 0.8282, 0.8131], ["O", 0.2647, 0.3648, 0.3814], ["O", 0.6862, 0.7347, 0.4198], ["Ti", 0.4895, 0.8103, 0.9212], ["Ti", 0.5236, 0.9067, 0.1748], ["O", 0.1752, 0.9577, 0.0704], ["O", 0.6062, 0.2144, 0.8603], ["Ti", 0.1265, 0.7362, 0.5645], ["Ti", 0.3015, 0.7747, 0.3232], ["O", 0.0083, 0.5728, 0.0922], ["Ga", 0.4278, 0.1993, 0.1638], ["Ga", 0.5571, 0.3585, 0.3468], ["Ti", 0.6267, 0.0938, 0.2929], ["O", 0.7927, 0.6073, 0.981], ["O", 0.1906, 0.4973, 0.7612], ["O", 0.4573, 0.2203, 0.0176], ["O", 0.1376, 0.2127, 0.5613], ["Ga", 0.2667, 0.8787, 0.7293], ["O", 0.0862, 0.7397, 0.9451], ["O", 0.2123, 0.9012, 0.3066], ["Ti", 0.9495, 0.6817, 0.9889], ["Ga", 0.7144, 0.7037, 0.1019], ["O", 0.0517, 0.3149, 0.3755], ["O", 0.6799, 0.8468, 0.1616], ["O", 0.5025, 0.9211, 0.0184], ["O", 0.2972, 0.6133, 0.2733], ["Ga", 0.2042, 0.3556, 0.5247], ["Ti", 0.0012, 0.4587, 0.4012], ["O", 0.8569, 0.156, 0.5765], ["Ti", 0.4067, 0.6651, 0.6006], ["Ti", 0.5004, 0.3203, 0.9185], ["O", 0.6255, 0.9505, 0.5744], ["O", 0.8774, 0.6001, 0.4225], ["O", 0.3817, 0.5543, 0.4964], ["O", 0.4098, 0.5785, 0.7284], ["O", 0.884, 0.7488, 0.8441], ["O", 0.279, 0.7465, 0.6383], ["O", 0.4775, 0.0561, 0.2057], ["O", 0.9607, 0.9552, 0.1972], ["Ti", 0.8216, 0.937, 0.1295], ["Ti", 0.735, 0.4679, 0.9146], ["O", 0.818, 0.98, 0.9821], ["O", 0.603, 0.4229, 0.9754], ["O", 0.86, 0.387, 0.0063], ["O", 0.0006, 0.3357, 0.7131], ["O", 0.883, 0.4397, 0.2665], ["Ti", 0.0491, 0.4969, 0.7118], ["O", 0.2144, 0.1773, 0.0115], ["Ti", 0.1602, 0.2718, 0.2668], ["Ga", 0.9537, 0.4271, 0.1248], ["O", 0.2984, 0.2839, 0.1812], ["Ti", 0.1628, 0.5885, 0.1716], ["O", 0.484, 0.3647, 0.7586], ["Ti", 0.2121, 0.3325, 0.0205], ["O", 0.4185, 0.8107, 0.2094], ["O", 0.6553, 0.2679, 0.6272], ["O", 0.1391, 0.1212, 0.2648], ["O", 0.4262, 0.8793, 0.7775], ["Ti", 0.7499, 0.28, 0.5009], ["O", 0.9604, 0.5068, 0.8387], ["O", 0.5373, 0.7509, 0.6024], ["Ti", 0.7887, 0.0076, 0.5962], ["O", 0.5568, 0.2404, 0.25], ["O", 0.1855, 0.7411, 0.1446], ["O", 0.1932, 0.7172, 0.4324], ["O", 0.8689, 0.1909, 0.852], ["Ti", 0.1166, 0.9773, 0.2139], ["O", 0.8178, 0.9182, 0.4796], ["O", 0.8863, 0.3576, 0.5058], ["Ga", 0.9845, 0.2535, 0.5798], ["O", 0.2259, 0.488, 0.0838], ["O", 0.8949, 0.9452, 0.7025], ["Ti", 0.17, 0.0596, 0.9216], ["O", 0.0228, 0.0388, 0.8867], ["O", 0.4217, 0.7858, 0.4274], ["O", 0.5858, 0.9463, 0.3444], ["Ti", 0.3543, 0.4971, 0.3569], ["O", 0.809, 0.7372, 0.6341], ["O", 0.1001, 0.8363, 0.7021], ["Ti", 0.3376, 0.4465, 0.7657], ["O", 0.482, 0.4748, 0.2837], ["O", 0.686, 0.5725, 0.7976]]}, "structure_after_r2scan": {"lattice_angstrom": [[11.321, -0.485, -0.113], [-0.485, 12.075, 0.01], [-0.113, 0.01, 12.07]], "sites_fractional": [["O", 0.7348, 0.0542, 0.7552], ["Ga", 0.5558, 0.8693, 0.6939], ["O", 0.345, 0.3777, 0.9103], ["O", 0.2323, 0.9578, 0.6351], ["Ti", 0.8723, 0.0387, 0.8571], ["O", 0.7266, 0.0715, 0.1856], ["Ti", 0.5655, 0.8596, 0.4517], ["O", 0.8643, 0.7848, 0.0905], ["Ti", 0.7179, 0.6932, 0.8615], ["O", 0.4063, 0.1416, 0.614], ["O", 0.9824, 0.8016, 0.5503], ["Ti", 0.9462, 0.3522, 0.8595], ["O", 0.7051, 0.1873, 0.404], ["Ti", 0.2214, 0.8186, 0.0162], ["O", 0.09, 0.3573, 0.9259], ["O", 0.5343, 0.3227, 0.4895], ["Ti", 0.2494, 0.1015, 0.6509], ["Ti", 0.4882, 0.2731, 0.6269], ["O", 0.0789, 0.3343, 0.1394], ["Ti", 0.7848, 0.5408, 0.3177], ["O", 0.3403, 0.3494, 0.6271], ["O", 0.2357, 0.9183, 0.8863], ["O", 0.3528, 0.7523, 0.9678], ["O", 0.6935, 0.4279, 0.3894], ["O", 0.7728, 0.362, 0.8099], ["Ti", 0.9393, 0.8036, 0.7113], ["O", 0.241, 0.1261, 0.7944], ["O", 0.1377, 0.4866, 0.3051], ["Ti", 0.8186, 0.7622, 0.4981], ["O", 0.7087, 0.6009, 0.2079], ["O", 0.0948, 0.4006, 0.5328], ["Ti", 0.7201, 0.2084, 0.779], ["O", 0.6126, 0.715, 0.9872], ["O", 0.046, 0.5958, 0.5905], ["O", 0.6344, 0.8119, 0.8111], ["O", 0.2779, 0.3408, 0.3819], ["O", 0.6685, 0.762, 0.4219], ["Ti", 0.496, 0.814, 0.9249], ["Ti", 0.5235, 0.9271, 0.1689], ["O", 0.1879, 0.9674, 0.0744], ["O", 0.5951, 0.193, 0.858], ["Ti", 0.1202, 0.7296, 0.5634], ["Ti", 0.2842, 0.7899, 0.3167], ["O", 0.0091, 0.5816, 0.1052], ["Ga", 0.4235, 0.208, 0.1584], ["Ga", 0.5389, 0.3758, 0.3454], ["Ti", 0.6247, 0.1136, 0.2861], ["O", 0.7964, 0.6002, 0.9836], ["O", 0.2051, 0.4797, 0.74], ["O", 0.4421, 0.2011, 0.0122], ["O", 0.1404, 0.1889, 0.567], ["Ga", 0.2588, 0.8569, 0.748], ["O", 0.0883, 0.7464, 0.9608], ["O", 0.1973, 0.9146, 0.305], ["Ti", 0.9426, 0.6929, 0.005], ["Ga", 0.706, 0.7172, 0.1154], ["O", 0.0371, 0.28, 0.3558], ["O", 0.6761, 0.8552, 0.173], ["O", 0.5202, 0.9286, 0.0139], ["O", 0.3033, 0.6338, 0.2767], ["Ga", 0.2263, 0.3208, 0.5223], ["Ti", 0.0096, 0.4128, 0.3892], ["O", 0.8674, 0.1432, 0.5784], ["Ti", 0.3973, 0.6528, 0.6111], ["Ti", 0.4992, 0.3004, 0.9179], ["O", 0.6188, 0.9554, 0.5815], ["O", 0.8581, 0.6367, 0.412], ["O", 0.3501, 0.5554, 0.5002], ["O", 0.43, 0.572, 0.7337], ["O", 0.8803, 0.7482, 0.8537], ["O", 0.2757, 0.7337, 0.645], ["O", 0.4739, 0.0702, 0.2005], ["O", 0.9579, 0.9772, 0.1953], ["Ti", 0.8126, 0.9549, 0.1315], ["Ti", 0.7344, 0.4613, 0.9172], ["O", 0.8094, 0.9832, 0.9845], ["O", 0.6036, 0.4026, 0.9848], ["O", 0.8666, 0.3933, 0.9997], ["O", 0.9947, 0.3242, 0.7093], ["O", 0.8997, 0.4482, 0.2665], ["Ti", 0.0572, 0.4792, 0.6868], ["O", 0.2016, 0.1906, 0.0055], ["Ti", 0.1731, 0.2831, 0.2548], ["Ga", 0.9595, 0.4305, 0.1206], ["O", 0.3082, 0.308, 0.1659], ["Ti", 0.173, 0.591, 0.1711], ["O", 0.4955, 0.3507, 0.7625], ["Ti", 0.216, 0.3427, 0.0163], ["O", 0.4053, 0.8373, 0.1979], ["O", 0.6618, 0.25, 0.6348], ["O", 0.1707, 0.1356, 0.252], ["O", 0.427, 0.8691, 0.7836], ["Ti", 0.7195, 0.3013, 0.494], ["O", 0.9691, 0.5008, 0.8078], ["O", 0.5205, 0.7548, 0.5916], ["Ti", 0.7948, 0.0094, 0.6057], ["O", 0.5485, 0.2586, 0.2534], ["O", 0.1887, 0.7477, 0.1561], ["O", 0.179, 0.7317, 0.4271], ["O", 0.8715, 0.1913, 0.8618], ["Ti", 0.1223, 0.9948, 0.2091], ["O", 0.8229, 0.921, 0.4939], ["O", 0.8783, 0.3542, 0.4947], ["Ga", 0.9878, 0.2526, 0.5741], ["O", 0.2329, 0.5041, 0.0784], ["O", 0.9039, 0.9494, 0.717], ["Ti", 0.182, 0.061, 0.9268], ["O", 0.0293, 0.0363, 0.8932], ["O", 0.4111, 0.819, 0.4125], ["O", 0.5891, 0.9729, 0.3424], ["Ti", 0.319, 0.5087, 0.3599], ["O", 0.7941, 0.7327, 0.6416], ["O", 0.0946, 0.788, 0.7286], ["Ti", 0.3542, 0.4377, 0.7635], ["O", 0.4566, 0.4858, 0.3017], ["O", 0.6784, 0.5601, 0.8091]]}, "run_times": ["r²SCAN and HSE06 on the channel's crystal in our DFT code (4 atoms): 11 s on 16 vCPUs (Intel Xeon).", "melt and quench of the insulator on the channel with PET-MAD, 10 runs (293 atoms): 1,425 to 4,630 s each on 16 vCPUs (AMD EPYC).", "r²SCAN relaxation of the stack in our DFT code, 10 runs (383 atoms): 348 to 1,400 s each on 16 vCPUs (AMD EPYC, Intel Xeon).", "melt, quench and vibrations of the glass with PET-MAD, on its energy's gradient, 6 runs (116 atoms): 4,272 to 4,612 s each on 4 vCPUs (AMD EPYC).", "r²SCAN relaxation of the glass in our DFT code, 6 runs (116 atoms): 158 to 660 s each on 16 vCPUs (AMD EPYC).", "levels of the glass in our DFT code, once with HSE06 and twice with dielectric-dependent PBE0, 6 runs (116 atoms): 365 to 1,112 s each on 16 vCPUs (AMD EPYC, Intel Xeon)."]}